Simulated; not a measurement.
{"defect": "Si in place of Hf", "place": "3.1 Å from the electrode's outer plane at interface 1, in the monoclinic HfO₂", "stack": "monoclinic HfO₂(010) between Mo(110) electrodes with 5.6 more O per nm²", "series": ["Si in place of the oxide's cation, in a stack of monoclinic HfO₂(010) between Mo(110) electrodes with 5.6 more O per nm², by its depth", "Impurities in place of the oxide's cation at interface 1, in a stack of monoclinic HfO₂(010) between Mo(110) electrodes with 5.6 more O per nm², by the element", "Si in place of the oxide's cation at the interface, for monoclinic HfO₂ between electrodes, by the electrode"], "model": "The clean cell has 255 atoms and an area of 107 Å², with sides of 10.6 and 10.2 Å. It repeats the electrode and the oxide with no vacuum, so it's a shorted capacitor with two interfaces, whose outer planes of metal are 21.5 Å apart. The electrode is 5 atomic planes of bcc Mo(110). It's strained by +2.5% and −1.0% in the plane, to fit the oxide, which has r²SCAN's lattice. The oxide has 6 O atoms beyond its formula for each interface. From interface 1 to 2, its planes of 8 cations have 14, 16, 16, 16, 16, 16, 16 and 14 O atoms before, between and after them. The learned potential PET-MAD annealed its faces from 2200 K, with springs that kept the electrode whole and the layers from mixing. r²SCAN took the lowest of 3 such stacks, tried 14 local disturbances on it (none of the last round lowered it by over 0.06 eV), and relaxed its atoms and period. It is one model, and a real interface has many structures.", "method": "Plane-wave PAW DFT, with waves that fade out about a cutoff of 510 eV and end at 561, a shifted 2×2×1 k-mesh and 0.2 eV of Gaussian smearing, extrapolated to none. The meta-GGA r²SCAN relaxed all the atoms. The screened hybrid HSE06, the meta-GGA LAK and the GGA PBEsol are single points on its structures. Each functional's last run had a search for lower electronic states, and a free spin unless a note says otherwise. A hybrid gives the oxide the widest gap of these, and is the least suited to the metal. The learned potential PET-MAD relaxed 12 starts at this site. r²SCAN relaxed 3 of the resulting forms. Before r²SCAN's lowest form was chosen, another learned potential relaxed 64 distortions of the best so far, and r²SCAN relaxed 1 of the new forms that it gave. The lattice is the clean stack's. Every formation energy includes r²SCAN's step to a 4×4×1 mesh, which is +0.05 eV. The oxide's band edges are its bulk's in the same functional, lined up by the potential at its inner atoms. The cell is neutral, so any charge on the defect comes from the electrodes, whose Fermi level sets it. Every value is for this cell's 9.4 × 10¹³ defects per cm², with no correction to a lone defect. Inside the oxide that density favours smaller charges, lowers a positive defect's levels and raises a negative one's. No value has vibrations or temperature.", "known_errors": "Against 10 measured barriers for electrons, in stacks with stoichiometric interfaces, HSE06 was 1.34 eV off on average (42% of their size), mostly too low. That failed our check, as it did no better between like cases than predicting no change. Against 8 measured barriers for electrons, in stacks with oxidised interfaces, HSE06 was 0.80 eV off on average (25% of their size), mostly too low. That failed our check, as it did no better between like cases than predicting no change. A defect's shift of the barrier had the measured sign in 9 of 9 cases in HSE06, as a median over sites, though 7 of those medians were under 0.1 eV. No formation energy or size of a shift was checked. Where this model's barriers differ from a real gate's, a defect inside the oxide can take another charge there, and its energy differs by about its charge times that. In r²SCAN, doubling the cell's area (at one k-point) lowered the formation energies of charged defects inside the oxide by 0.07 to 0.21 eV in HfO₂ (four cases, averaging 3.5% of their mean size) and by 0.4 to 0.5 eV in SiO₂ (three, 23%). It moved two in amorphous Al₂O₃ by −0.1 and +0.7 eV, the second of which had rebuilt the small cell's glass, and two at an interface by up to 0.06 eV. A harder search, from other random starts, agreed within 0.02 eV in 22 of 23 sampled cases, and lowered one O vacancy in a glass by 1.4 eV (23%). Both used only PET-MAD. Further starts from another learned potential lowered 5 of 50 cases by over 0.1 eV, by a median of 0.4 eV (19%) and up to 4.8, and the method says whether this case had those. No search annealed, so a lower form can still be missed, above all in a glass.", "notes": ["In r²SCAN O79 has left its site, 1.9 Å from the electrode's outer plane at interface 1, for a place 1.8 Å away and 1.2 Å from the electrode's outer plane at interface 1. So the values are of the defect together with that rearrangement.", "The barrier's shift is this form's, and not the defect's in general. In r²SCAN another form, in which no atom has left its site, is 0.15 eV higher, and at this cell's density shifts it by +0.17 eV instead of −0.07."], "conventions": "A formation energy exchanges atoms with Si and hcp Hf. A solid element has its r²SCAN structure and no spin, and a hybrid's energy for a metal is a doubtful zero. Edges and peaks count from the Fermi level, and the near atoms' places from the defect, with z rising through the oxide from interface 1 to 2. The barrier runs from the Fermi level to the oxide's conduction edge. The bands' shift fades towards a far electrode because the two are shorted. The barrier's shift follows that of the bands back to the nearer interface, and a positive one raises the electrode's effective work function. A peak is one in the density of Kohn–Sham states on the oxide's atoms near the defect, between −5 and +2.8 eV, and isn't a charge transition level. An orbital of both spins that lay wholly on those atoms would count as two states.", "the_site_in_the_clean_stack_in_r²SCAN": [{"atom": "Hf91", "bonds_angstrom": ["O 2.04", "O 2.05", "O 2.08", "O 2.15", "O 2.15", "O 2.15", "O 2.27"], "bader_charge": 2.71}], "formation_energy_eV": {"HSE06": 3.52, "LAK": 3.53, "r²SCAN": 3.67, "PBEsol": 3.51}, "electron_barrier_of_the_clean_interface_eV": {"HSE06": 1.72, "LAK": 1.47, "r²SCAN": 1.32, "PBEsol": 1.06}, "shift_of_that_barrier_eV": {"HSE06": -0.08, "LAK": -0.08, "r²SCAN": -0.07, "PBEsol": -0.06}, "agreement_of_the_functionals": {"formation_energy": "the same sign in all, with a spread of 0.16 eV, or 4% of its mean size", "shift_of_the_barrier": "the same sign in all, with a spread of 0.02 eV, or 28% of its mean size"}, "relaxed_structure": {"r²SCAN": {"bonds_angstrom": {"Si256": {"O247": 1.65, "O95": 1.65, "O83": 1.66, "O107": 1.68}}, "new_bonds_between_host_atoms_angstrom": {"Mo71–O79": 2.07}, "largest_move_of_a_host_atom_angstrom": {"within 5 Å": 1.76, "beyond": 0.14}, "near_atoms_angstrom": {"Si256": [0.0, 0.0, 0.0], "O247": [0.43, -1.28, -0.94], "O95": [1.39, 0.54, 0.7], "O83": [-0.16, 1.15, -1.19], "O107": [-1.15, 0.34, 1.17], "O101": [0.98, -2.04, 1.37], "Hf87": [1.5, 2.39, -0.52], "O97": [-1.89, -2.15, 1.17], "O103": [0.12, 3.02, 1.13], "Hf111": [2.32, -0.66, 2.21], "Hf85": [1.89, -2.8, -0.37], "Mo61": [0.79, -1.26, -3.12], "O245": [2.73, 1.17, -1.79], "Mo65": [-1.45, 0.81, -3.1], "Hf115": [-1.13, 2.15, 2.59], "Mo62": [1.14, 1.39, -3.23], "Hf110": [-2.98, -0.68, 2.12]}}}, "other_minima_without_the_electronic_search": {"r²SCAN": [{"eV_higher": 0.15, "bonded_to": "five O"}]}, "electrons": {"HSE06": {"oxide_edges_nearest_the_defect_in_the_clean_stack_eV": {"valence": -3.97, "conduction": 1.71}, "those_edges_as_the_layer_of_defects_shifts_them_eV": {"valence": -4.02, "conduction": 1.67}, "peaks_that_it_adds_in_that_gap": "none found", "bader_electrons_gained_by_the_electrode": -0.11, "bader_charges": {"Si256": 3.27, "O247": -1.52, "O95": -1.54, "O83": -1.51, "O107": -1.57}, "their_changes_from_the_clean_stack": {"O247": -0.22, "O95": -0.19, "O83": -0.19, "O107": -0.19}, "spin_on_the_near_atoms_muB": 0.0, "shift_of_the_oxide's_bands_eV_by_distance_from_that_interface": {"5 Å": -0.04, "8 Å": -0.06, "11 Å": -0.05, "14 Å": -0.03, "17 Å": -0.02}}, "LAK": {"oxide_edges_nearest_the_defect_in_the_clean_stack_eV": {"valence": -3.34, "conduction": 1.46}, "those_edges_as_the_layer_of_defects_shifts_them_eV": {"valence": -3.38, "conduction": 1.42}, "peaks_that_it_adds_in_that_gap": "none found", "bader_electrons_gained_by_the_electrode": -0.1, "bader_charges": {"Si256": 3.32, "O247": -1.53, "O95": -1.56, "O83": -1.53, "O107": -1.58}, "their_changes_from_the_clean_stack": {"O247": -0.23, "O95": -0.2, "O83": -0.2, "O107": -0.2}, "spin_on_the_near_atoms_muB": 0.0, "shift_of_the_oxide's_bands_eV_by_distance_from_that_interface": {"5 Å": -0.04, "8 Å": -0.05, "11 Å": -0.04, "14 Å": -0.03, "17 Å": -0.02}}, "r²SCAN": {"oxide_edges_nearest_the_defect_in_the_clean_stack_eV": {"valence": -3.27, "conduction": 1.31}, "those_edges_as_the_layer_of_defects_shifts_them_eV": {"valence": -3.31, "conduction": 1.28}, "peaks_that_it_adds_in_that_gap": "none found", "bader_electrons_gained_by_the_electrode": -0.1, "bader_charges": {"Si256": 3.29, "O247": -1.51, "O95": -1.54, "O83": -1.5, "O107": -1.56}, "their_changes_from_the_clean_stack": {"O247": -0.24, "O95": -0.21, "O83": -0.21, "O107": -0.2}, "spin_on_the_near_atoms_muB": 0.0, "shift_of_the_oxide's_bands_eV_by_distance_from_that_interface": {"5 Å": -0.03, "8 Å": -0.05, "11 Å": -0.04, "14 Å": -0.03, "17 Å": -0.02}}, "PBEsol": {"oxide_edges_nearest_the_defect_in_the_clean_stack_eV": {"valence": -2.92, "conduction": 1.05}, "those_edges_as_the_layer_of_defects_shifts_them_eV": {"valence": -2.95, "conduction": 1.02}, "peaks_that_it_adds_in_that_gap": "none found", "bader_electrons_gained_by_the_electrode": -0.1, "bader_charges": {"Si256": 3.18, "O247": -1.45, "O95": -1.48, "O83": -1.44, "O107": -1.51}, "their_changes_from_the_clean_stack": {"O247": -0.24, "O95": -0.21, "O83": -0.21, "O107": -0.2}, "spin_on_the_near_atoms_muB": 0.0, "shift_of_the_oxide's_bands_eV_by_distance_from_that_interface": {"5 Å": -0.03, "8 Å": -0.04, "11 Å": -0.03, "14 Å": -0.02, "17 Å": -0.01}}}, "run_times": ["search of the defect's forms with the learned potential PET-MAD (255 atoms): 158 s on 16 vCPUs (AMD EPYC).", "relaxation with r²SCAN, 5 runs (255 atoms): 154 to 743 s each on 16 vCPUs (AMD EPYC).", "single point with r²SCAN, 4 runs (255 atoms): 282 to 1,791 s each on 32 vCPUs (AMD EPYC).", "relaxations with a learned potential, and not DFT (255 atoms): 12 s on one shared H100.", "single point with HSE06 (255 atoms): 253 s on one H100.", "single point with HSE06 (255 atoms): 311 s on one H200.", "single point with LAK, 2 runs (255 atoms): 1,455 to 1,989 s each on 32 vCPUs (AMD EPYC).", "single point with PBEsol, 2 runs (255 atoms): 464 to 969 s each on 32 vCPUs (AMD EPYC, Intel Xeon)."]}